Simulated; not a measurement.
{"formula": "TiCoNiCu", "space_group": "F-43m", "property": "magnetic ground state among collinear orders", "method": {"name": "r²SCAN", "program": "dft", "known_error": "On metals of V to Ni other than oxides and halides in our tests, it told rightly whether a magnet has a net moment or is an antiferromagnet in 82 of 96, made strong magnets' net moments 14% too large on average, and gave moments to 13 of 22 that have no magnetic order. Its competing phases and elements may have used any of our builds. Put on one zero, their energies agreed within 0.13 meV per atom in nine of ten, but about one magnetic run in fifty ended in another state."}, "notes": ["The moments are spins alone, and a site's is that within a sphere whose radius is about 0.4 of its atom's shortest bond.", "r²SCAN puts the magnetic metals Cr, Fe and Co too low in energy beside many of their compounds, so one that has been made can seem unstable, most of all where that element is among its competing phases.", "Plain r²SCAN's moments in the antiferromagnetic metals that we tested were about right where the measured ones are large, but 1 to 2 μB too high where those are about 2 μB or less. Plain r²SCAN also gives moments, small or large, to many metals that have no magnetic order."], "caution": "Some of these results are doubtful; see the notes after them.", "structure": {"cell": {"a": 5.759}, "sites": [["Ti", "4a", 0, 0, 0], ["Co", "4c", 0.25, 0.25, 0.25], ["Ni", "4d", 0.75, 0.75, 0.75], ["Cu", "4b", 0.5, 0.5, 0.5]], "relaxed_in": "r²SCAN", "starting_structure": "a calculated one from the Alexandria database"}, "values": {"magnetic_order": "antiferromagnetic", "kind_of_order_is_decided_in_this_method": true, "net_moment_μB_per_formula_unit": 0.0, "site_moments_μB": {"Co": [1.3, -1.3], "Ni": [0.37, -0.37]}, "list_of_orders": [{"order": "the ground state's order (spins opposed in 2/3 of the Co–Co pairs at 4.07 Å and none at 5.76 Å)", "energy_meV_per_magnetic_atom": -62}, {"order": "spins opposed in 2/3 of the Co–Co pairs at 4.07 Å and 1/3 at 5.76 Å", "energy_meV_per_magnetic_atom": -44}, {"order": "parallel spins", "energy_meV_per_magnetic_atom": 0}, {"order": "spins opposed in half of the Co–Co pairs at 4.07 Å and all at 5.76 Å", "energy_meV_per_magnetic_atom": 16.1}]}, "ground_state": {"method": "r²SCAN", "program": "dft", "energy_above_hull_meV_per_atom": 83}, "notes_on_the_results": {"notes": ["By their coarse meshes of k-points, the list's energies can be several meV off.", "Spins are opposed in 2/3 of the Co–Co pairs at 4.07 Å and in none at 5.76 Å. The spins form alternating (100) layers, 2.9 Å apart.", "This is the lowest state found from six collinear starts. The list's distances and energies, per Co, are from rougher runs with fewer k-points, on the structure relaxed from parallel spins. With the two compared states relaxed and with the full k-points, this state lies 67 meV per Co below parallel spins. The list leaves out the state without moments, which lies at +87.", "In its magnetic order, a distortion strains the crystal by up to 3.0%, which is averaged out in the structure that is given."]}}